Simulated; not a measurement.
{"formula": "AgCu3Cr8Se16", "space_group": "R3m", "property": "relaxed structure and formation energy", "method": {"name": "r²SCAN", "program": "dft", "known_error": "On magnetic metals in our tests, it missed measured formation enthalpies by 0.08 eV per atom and volumes by 2% on average. Its competing phases and elements may have used any of our builds. Put on one zero, their energies agreed within 0.13 meV per atom in nine of ten, but about one magnetic run in fifty ended in another state."}, "notes": ["A learned potential took the relaxation's first steps, and DFT finished it. No distortion of lower symmetry was looked for, except any that an order of spins or orbitals brings, so the crystal may be unstable against one.", "The hull is built from a list of measured and predicted phases of these elements, in the same method. Most of those were relaxed by a learned potential and then loosely by DFT, which in a few left the potential's cell as it was.", "In our tests the cohesive energies of 22 transition metals missed by 0.4 eV per atom on average, and a compound carries its elements' errors in proportion.", "The states at the Fermi level are averaged over about 0.1 eV.", "A label such as Cu1 counts that element's sites, in the structure's order.", "Our list of phases has no other structure of this formula, so none was compared.", "Without a U, r²SCAN can turn an insulating sulfide or selenide with moments into a metal, as r²SCAN did GaV₄S₈ in our tests, though most such metals had no gap in HSE06 either.", "r²SCAN can give a metal moments that are too large, or that the real one lacks, and can choose the wrong order."], "values": {"formation_energy_eV_per_atom": -0.691, "energy_above_hull_meV_per_atom": 4, "cohesive_energy_eV_per_atom": 3.65, "band_gap_eV": 0.0, "states_at_fermi_level_per_eV_per_atom": 0.34, "unenhanced_sommerfeld_coefficient_mJ_per_K2_per_mol_of_atoms": 0.79, "density_g_per_cm3": 5.75, "volume_Å3_per_atom": 20.38, "magnetic_order": "ferromagnetic", "kind_of_order_is_decided_in_this_method": true, "net_moment_μB_per_formula_unit": 21.12, "dimensions_of_bonding": 3, "is_polar": true, "nearest_neighbours_Å": {"Cu–Se": 2.37, "Cr–Se": 2.5, "Ag–Se": 2.52}, "neighbours": {"Ag": "4 Se at 2.52 Å [AgSe₄ tetrahedron]", "Cu1 and Cu2": "4 Se at 2.37 to 2.38 Å [CuSe₄ tetrahedron]", "Cu3": "4 Se (3 at 2.40 and 1 at 2.41 Å) [CuSe₄ tetrahedron]", "Cr1, Cr2, Cr3 and Cr4": "6 Se at 2.50 to 2.55 Å [CrSe₆ octahedron, angles 82 to 96°]", "Se1, Se2, Se3, Se5, Se6 and Se7": "1 Cu at 2.37 to 2.41 Å and 3 Cr at 2.52 to 2.55 Å", "Se4 and Se8": "3 Cr at 2.50 to 2.51 Å and 1 Ag at 2.52 Å"}, "shortest_distances_of_other_pairs_Å": {"Cr–Cr": 3.66}, "lowest_mixture_of_other_formulas": [{"formula": "CuCr2Se4", "space_group": "Fd-3m", "share_of_atoms": 0.75, "formation_energy_eV_per_atom": -0.709, "structure_is_from": "the Materials Project"}, {"formula": "AgCr2Se4", "space_group": "Fd-3m", "share_of_atoms": 0.25, "formation_energy_eV_per_atom": -0.652, "structure_is_by_analogy": true}], "energy_above_that_mixture_meV_per_atom": 4}, "structure": {"cell": {"a": 7.386, "c": 36.239}, "sites": [["Ag", "3a", 0, 0, -0.0002], ["Cu", "3a", 0, 0, 0.1253], ["Cu", "3a", 0, 0, 0.5009], ["Cu", "3a", 0, 0, 0.6259], ["Cr", "3a", 0, 0, 0.3125], ["Cr", "3a", 0, 0, 0.8134], ["Cr", "9b", 0.1669, 0.8331, 0.3978], ["Cr", "9b", 0.168, 0.832, 0.8952], ["Se", "3a", 0, 0, 0.1909], ["Se", "3a", 0, 0, 0.4355], ["Se", "3a", 0, 0, 0.6924], ["Se", "3a", 0, 0, 0.9303], ["Se", "9b", 0.1568, 0.8432, 0.2698], ["Se", "9b", 0.1572, 0.8428, 0.7708], ["Se", "9b", 0.1758, 0.8242, 0.5222], ["Se", "9b", 0.1843, 0.8157, 0.0242]], "relaxed_in": "r²SCAN", "before_relaxation": {"source": "a guess, made by putting other elements into another crystal's structure, and relaxing or resizing it with learned potentials", "space_group": "R3m", "cell": {"a": 7.41, "c": 36.21}, "sites": [["Ag", "3a", 0, 0, 0], ["Cu", "3a", 0, 0, 0.1253], ["Cu", "3a", 0, 0, 0.501], ["Cu", "3a", 0, 0, 0.6258], ["Cr", "3a", 0, 0, 0.3124], ["Cr", "3a", 0, 0, 0.8131], ["Cr", "9b", 0.167, 0.833, 0.3978], ["Cr", "9b", 0.1679, 0.8321, 0.8952], ["Se", "3a", 0, 0, 0.1909], ["Se", "3a", 0, 0, 0.4355], ["Se", "3a", 0, 0, 0.6924], ["Se", "3a", 0, 0, 0.9302], ["Se", "9b", 0.157, 0.843, 0.2696], ["Se", "9b", 0.1572, 0.8428, 0.7708], ["Se", "9b", 0.1761, 0.8239, 0.5221], ["Se", "9b", 0.1845, 0.8155, 0.0242]]}}, "notes_on_the_results": {"notes": ["Through its 4 Se, Ag shares corners with 12 Cr. Through its 4 Se, each Cu shares corners with 12 Cr. Through its 6 Se, each Cr shares edges with 6 Cr, and corners with 0 to 3 Ag and 3 to 6 Cu.", "The formation energy is relative to fcc Ag, fcc Cu, antiferromagnetic bcc Cr and trigonal Se.", "The relaxed crystal is itself among the listed phases, one built by analogy with a form of Cu₃ZnCr₈Se₁₆.", "Its Fermi level lies about 0.7 eV below a gap of about 0.5 eV, with 4 holes between them for every 28 atoms."]}, "run_times": {"relaxation_and_ground_state": ["The learned potential PET-OMat, first guess at the structure, which DFT may not use (28 atoms): 11 s on 4 vCPUs (AMD EPYC).", "r²SCAN single point, 2 runs (28 atoms): 35 s (64 k-points, light settings) and 55 s (25 k-points, spin-polarised) on 4 vCPUs (AMD EPYC).", "r²SCAN single point, 25 runs (spin-polarised): from 15 s (28 atoms, 64 k-points, light settings) to 99 s (56 atoms, 32 k-points, light settings) on 16 vCPUs (AMD EPYC), summing to 21 min.", "r²SCAN relaxation, 4 runs (spin-polarised): from 59 s (28 atoms, 64 k-points, 5 steps) to 2.2 min (56 atoms, 49 k-points, 5 steps) on 16 vCPUs (AMD EPYC), summing to 5.8 min.", "r²SCAN single point with band energies (28 atoms, 196 k-points, bands at 48 k-points, spin-polarised): 1.9 min on 16 vCPUs (AMD EPYC).", "Together these used 7.7 vCPU-hours."]}}